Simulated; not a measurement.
{"series": "Responses to fields and strains: ZrO2 with 2 La on cation sites and 2 X on anion sites, in a cell of 32 formula units, stress-free", "what_changes": "the element X", "about": "These values are gathered from the members' own records, and the series may have further members that aren't given here. A pair of members is compared in the methods that have both. The methods disagree on it if two put it in opposite orders, each by more than any stated margin, and it's otherwise too close to tell if one is within that margin. Signs are counted likewise. A percentage is null where the mean size is within the margin. Agreement between methods doesn't show that they're right.", "quantities": [{"quantity": "the polar phase's mean static permittivity", "methods_and_checks": ["DFT, for one domain at 0 K, from structures that the learned potential PET-MAD proposed. Each functional has its own relaxations. Against measurements, the static permittivity of stress-free cells in r²SCAN+rVV10 had errors of −31 to +145% (8 values) in HfO2 and its alloys and −11 to +27% (6 values) in ZrO2 and its alloys."], "members": [{"member": "F", "r²SCAN+rVV10": 25.8, "r²SCAN": 26.7, "PBEsol": 27.2, "LDA": 25.4, "HSE06": 25.8}, {"member": "Cl", "r²SCAN+rVV10": 26.4, "r²SCAN": 27.4, "PBEsol": 27.7, "LDA": 25.7, "HSE06": 26.4}, {"member": "H", "r²SCAN+rVV10": 25.2, "r²SCAN": 26.0, "PBEsol": 26.5, "LDA": 24.7, "HSE06": 25.1}], "agreement": {"margin": 0.3, "all methods": {"on_each_member's_sign": {"agree": 3, "disagree": 0}, "on_each_pair's_order": {"agree": 2, "disagree": 0, "too_close_to_tell": 1}}, "r²SCAN against r²SCAN+rVV10": {"on_each_member's_sign": {"agree": 3, "disagree": 0}, "on_each_pair's_order": {"agree": 3, "disagree": 0}, "mean_difference": 0.9, "mean_absolute_difference_as_percent_of_the_mean_size": 3.5, "mean_absolute_difference_in_changes_between_members_as_percent_of_their_mean_size": 16.7}, "PBEsol against r²SCAN+rVV10": {"on_each_member's_sign": {"agree": 3, "disagree": 0}, "on_each_pair's_order": {"agree": 3, "disagree": 0}, "mean_difference": 1.33, "mean_absolute_difference_as_percent_of_the_mean_size": 5.2, "mean_absolute_difference_in_changes_between_members_as_percent_of_their_mean_size": 8.3}, "LDA against r²SCAN+rVV10": {"on_each_member's_sign": {"agree": 3, "disagree": 0}, "on_each_pair's_order": {"agree": 2, "disagree": 0, "too_close_to_tell": 1}, "mean_difference": -0.533, "mean_absolute_difference_as_percent_of_the_mean_size": 2.1, "mean_absolute_difference_in_changes_between_members_as_percent_of_their_mean_size": 25.0}, "HSE06 against r²SCAN+rVV10": {"on_each_member's_sign": {"agree": 3, "disagree": 0}, "on_each_pair's_order": {"agree": 3, "disagree": 0}, "mean_difference": -0.0333, "mean_absolute_difference_as_percent_of_the_mean_size": 0.1, "mean_absolute_difference_in_changes_between_members_as_percent_of_their_mean_size": 8.3}}}, {"quantity": "the polar phase's e33, in C/m²", "methods_and_checks": ["DFT, for one domain at 0 K, from structures that the learned potential PET-MAD proposed. Each functional has its own relaxations. Signs are for an axis along the polarisation, as counted from the fluorite structure. This quantity wasn't checked against measurements in HfO2 or ZrO2."], "members": [{"member": "F", "r²SCAN+rVV10": -1.69, "r²SCAN": -1.51, "PBEsol": -1.55, "LDA": -1.77, "HSE06": -1.42}, {"member": "Cl", "r²SCAN+rVV10": -1.88, "r²SCAN": -1.75, "PBEsol": -1.8, "LDA": -2.05, "HSE06": -1.74}, {"member": "H", "r²SCAN+rVV10": -1.67, "r²SCAN": -1.48, "PBEsol": -1.56, "LDA": -1.78, "HSE06": -1.4}], "agreement": {"margin": 0.015, "all methods": {"on_each_member's_sign": {"agree": 3, "disagree": 0}, "on_each_pair's_order": {"agree": 2, "disagree": 0, "too_close_to_tell": 1}}, "r²SCAN against r²SCAN+rVV10": {"on_each_member's_sign": {"agree": 3, "disagree": 0}, "on_each_pair's_order": {"agree": 3, "disagree": 0}, "mean_difference": 0.167, "mean_absolute_difference_as_percent_of_the_mean_size": 9.5, "mean_absolute_difference_in_changes_between_members_as_percent_of_their_mean_size": 28.6}, "PBEsol against r²SCAN+rVV10": {"on_each_member's_sign": {"agree": 3, "disagree": 0}, "on_each_pair's_order": {"agree": 2, "disagree": 0, "too_close_to_tell": 1}, "mean_difference": 0.11, "mean_absolute_difference_as_percent_of_the_mean_size": 6.3, "mean_absolute_difference_in_changes_between_members_as_percent_of_their_mean_size": 28.6}, "LDA against r²SCAN+rVV10": {"on_each_member's_sign": {"agree": 3, "disagree": 0}, "on_each_pair's_order": {"agree": 2, "disagree": 0, "too_close_to_tell": 1}, "mean_difference": -0.12, "mean_absolute_difference_as_percent_of_the_mean_size": 6.9, "mean_absolute_difference_in_changes_between_members_as_percent_of_their_mean_size": 42.9}, "HSE06 against r²SCAN+rVV10": {"on_each_member's_sign": {"agree": 3, "disagree": 0}, "on_each_pair's_order": {"agree": 3, "disagree": 0}, "mean_difference": 0.227, "mean_absolute_difference_as_percent_of_the_mean_size": 13.0, "mean_absolute_difference_in_changes_between_members_as_percent_of_their_mean_size": 61.9}}}, {"quantity": "the polar phase's d33 with its plane clamped, in pm/V", "methods_and_checks": ["DFT, for one domain at 0 K, from structures that the learned potential PET-MAD proposed. Each functional has its own relaxations. Signs are for an axis along the polarisation, as counted from the fluorite structure. This quantity wasn't checked against measurements in HfO2 or ZrO2."], "members": [{"member": "F", "r²SCAN+rVV10": -4.8, "r²SCAN": -4.21, "PBEsol": -4.5, "LDA": -4.97, "HSE06": -3.81}, {"member": "Cl", "r²SCAN+rVV10": -5.86, "r²SCAN": -5.37, "PBEsol": -5.75, "LDA": -6.44, "HSE06": -5.11}, {"member": "H", "r²SCAN+rVV10": -4.84, "r²SCAN": -4.24, "PBEsol": -4.62, "LDA": -5.14, "HSE06": -3.84}], "agreement": {"margin": 0.05, "all methods": {"on_each_member's_sign": {"agree": 3, "disagree": 0}, "on_each_pair's_order": {"agree": 2, "disagree": 0, "too_close_to_tell": 1}}, "r²SCAN against r²SCAN+rVV10": {"on_each_member's_sign": {"agree": 3, "disagree": 0}, "on_each_pair's_order": {"agree": 2, "disagree": 0, "too_close_to_tell": 1}, "mean_difference": 0.56, "mean_absolute_difference_as_percent_of_the_mean_size": 10.8, "mean_absolute_difference_in_changes_between_members_as_percent_of_their_mean_size": 10.4}, "PBEsol against r²SCAN+rVV10": {"on_each_member's_sign": {"agree": 3, "disagree": 0}, "on_each_pair's_order": {"agree": 2, "disagree": 0, "too_close_to_tell": 1}, "mean_difference": 0.21, "mean_absolute_difference_as_percent_of_the_mean_size": 4.1, "mean_absolute_difference_in_changes_between_members_as_percent_of_their_mean_size": 17.9}, "LDA against r²SCAN+rVV10": {"on_each_member's_sign": {"agree": 3, "disagree": 0}, "on_each_pair's_order": {"agree": 2, "disagree": 0, "too_close_to_tell": 1}, "mean_difference": -0.35, "mean_absolute_difference_as_percent_of_the_mean_size": 6.8, "mean_absolute_difference_in_changes_between_members_as_percent_of_their_mean_size": 38.7}, "HSE06 against r²SCAN+rVV10": {"on_each_member's_sign": {"agree": 3, "disagree": 0}, "on_each_pair's_order": {"agree": 2, "disagree": 0, "too_close_to_tell": 1}, "mean_difference": 0.913, "mean_absolute_difference_as_percent_of_the_mean_size": 17.7, "mean_absolute_difference_in_changes_between_members_as_percent_of_their_mean_size": 23.6}}}, {"quantity": "the tetragonal phase's mean static permittivity", "methods_and_checks": ["DFT, for one domain at 0 K, from structures that the learned potential PET-MAD proposed. Each functional has its own relaxations. Against measurements, the static permittivity of stress-free cells in r²SCAN+rVV10 had errors of −31 to +145% (8 values) in HfO2 and its alloys and −11 to +27% (6 values) in ZrO2 and its alloys."], "members": [{"member": "F", "r²SCAN+rVV10": 47.7, "r²SCAN": 56.9, "PBEsol": 50.7, "LDA": 38.5, "HSE06": 54.1}, {"member": "Cl", "note": "In every method the tetragonal cell has distorted with the cell's own period, and only 30 to 40% of the Hf and Zr that could have eight bonds keep them. That can halve its permittivity.", "r²SCAN+rVV10": 32.4, "r²SCAN": 34.1, "PBEsol": 34.1, "LDA": 31.7, "HSE06": 33.2}, {"member": "H", "r²SCAN+rVV10": 50.1, "r²SCAN": 62.4, "PBEsol": 52.8, "LDA": 40.0, "HSE06": 58.0}], "agreement": {"margin": 0.4, "all methods": {"on_each_member's_sign": {"agree": 3, "disagree": 0}, "on_each_pair's_order": {"agree": 3, "disagree": 0}}, "r²SCAN against r²SCAN+rVV10": {"on_each_member's_sign": {"agree": 3, "disagree": 0}, "on_each_pair's_order": {"agree": 3, "disagree": 0}, "mean_difference": 7.73, "mean_absolute_difference_as_percent_of_the_mean_size": 17.8, "mean_absolute_difference_in_changes_between_members_as_percent_of_their_mean_size": 59.9}, "PBEsol against r²SCAN+rVV10": {"on_each_member's_sign": {"agree": 3, "disagree": 0}, "on_each_pair's_order": {"agree": 3, "disagree": 0}, "mean_difference": 2.47, "mean_absolute_difference_as_percent_of_the_mean_size": 5.7, "mean_absolute_difference_in_changes_between_members_as_percent_of_their_mean_size": 7.3}, "LDA against r²SCAN+rVV10": {"on_each_member's_sign": {"agree": 3, "disagree": 0}, "on_each_pair's_order": {"agree": 3, "disagree": 0}, "mean_difference": -6.67, "mean_absolute_difference_as_percent_of_the_mean_size": 15.4, "mean_absolute_difference_in_changes_between_members_as_percent_of_their_mean_size": 53.1}, "HSE06 against r²SCAN+rVV10": {"on_each_member's_sign": {"agree": 3, "disagree": 0}, "on_each_pair's_order": {"agree": 3, "disagree": 0}, "mean_difference": 5.03, "mean_absolute_difference_as_percent_of_the_mean_size": 11.6, "mean_absolute_difference_in_changes_between_members_as_percent_of_their_mean_size": 40.1}}}, {"quantity": "the monoclinic phase's mean static permittivity", "methods_and_checks": ["DFT, for one domain at 0 K, from structures that the learned potential PET-MAD proposed. Each functional has its own relaxations. Against measurements, the static permittivity of stress-free cells in r²SCAN+rVV10 had errors of −31 to +145% (8 values) in HfO2 and its alloys and −11 to +27% (6 values) in ZrO2 and its alloys."], "members": [{"member": "F", "r²SCAN+rVV10": 20.2, "r²SCAN": 20.7, "PBEsol": 21.0, "LDA": 19.8, "HSE06": 19.9}, {"member": "Cl", "r²SCAN+rVV10": 21.1, "r²SCAN": 21.7, "PBEsol": 22.0, "LDA": 20.5, "HSE06": 20.8}, {"member": "H", "r²SCAN+rVV10": 20.5, "r²SCAN": 20.9, "PBEsol": 21.3, "LDA": 20.0, "HSE06": 20.0}], "agreement": {"margin": 0.2, "all methods": {"on_each_member's_sign": {"agree": 3, "disagree": 0}, "on_each_pair's_order": {"agree": 2, "disagree": 0, "too_close_to_tell": 1}}, "r²SCAN against r²SCAN+rVV10": {"on_each_member's_sign": {"agree": 3, "disagree": 0}, "on_each_pair's_order": {"agree": 2, "disagree": 0, "too_close_to_tell": 1}, "mean_difference": 0.5, "mean_absolute_difference_as_percent_of_the_mean_size": 2.4, "mean_absolute_difference_in_changes_between_members_as_percent_of_their_mean_size": 22.2}, "PBEsol against r²SCAN+rVV10": {"on_each_member's_sign": {"agree": 3, "disagree": 0}, "on_each_pair's_order": {"agree": 3, "disagree": 0}, "mean_difference": 0.833, "mean_absolute_difference_as_percent_of_the_mean_size": 4.0, "mean_absolute_difference_in_changes_between_members_as_percent_of_their_mean_size": 11.1}, "LDA against r²SCAN+rVV10": {"on_each_member's_sign": {"agree": 3, "disagree": 0}, "on_each_pair's_order": {"agree": 2, "disagree": 0, "too_close_to_tell": 1}, "mean_difference": -0.5, "mean_absolute_difference_as_percent_of_the_mean_size": 2.4, "mean_absolute_difference_in_changes_between_members_as_percent_of_their_mean_size": 22.2}, "HSE06 against r²SCAN+rVV10": {"on_each_member's_sign": {"agree": 3, "disagree": 0}, "on_each_pair's_order": {"agree": 2, "disagree": 0, "too_close_to_tell": 1}, "mean_difference": -0.367, "mean_absolute_difference_as_percent_of_the_mean_size": 1.8, "mean_absolute_difference_in_changes_between_members_as_percent_of_their_mean_size": 22.2}}}]}